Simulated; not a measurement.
{"formula": "Y2Ir3Ge", "space_group": "R-3m", "property": "Bader charges", "method": {"name": "r²SCAN, with Bader's analysis of the density", "program": "our DFT code", "known_error": "In our tests on over 100 crystals, our DFT code's and VASP's mean charges of an element differed by 0.01 e in the median, and by about 0.3 e at most, in perchlorates, where our DFT code's match a calculation with all the electrons."}, "notes": ["A Bader charge is not an oxidation state: in a salt it's usually smaller, and in an alloy it also counts how the atoms share the space.", "Our own script averages the atoms' charges, and gives any maximum of the density on a bond between two like atoms of a non-metal or metalloid to those atoms.", "Electrons between the atoms, as in an electride, count as an atom's unless the density has a maximum there.", "The values leave out spin–orbit coupling."], "values": {"mean_charges_e": {"Y": 1.68, "Ir": -1.17, "Ge": 0.15}, "mean_basin_volumes_Å3": {"Y": 14.1, "Ir": 21.4, "Ge": 14.5}}, "structure": {"cell": {"a": 5.547, "c": 12.022}, "sites": [["Y", "6c", 0, 0, 0.3742], ["Ir", "9d", 0.5, 0, 0.5], ["Ge", "3a", 0, 0, 0]], "relaxed_in": "r²SCAN", "starting_structure": "a calculated one from the Alexandria database"}, "ground_state": {"method": "r²SCAN", "program": "our DFT code", "energy_above_hull_meV_per_atom": 52, "magnetic_order": "none"}, "run_times": {"this_property": ["Our DFT code, r²SCAN single point with Bader charges (6 atoms, 900 k-points): 25 s on 4 vCPUs (Intel Xeon)."]}}